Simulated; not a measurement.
{"guest": "Sn", "face": "Al₃Ta(110)", "about": "Sn in place of Ta, from the face inwards. That bears on whether it gathers at the face of a growing film of Al3Ta, or is buried in it. The face was cut from the crystal with a = 3.85, c = 8.55 Å, with Al outermost.", "method": "Plane-wave PAW DFT in VASP 6.6.1, with its usual datasets at 450 eV. rev-vdW-DF2 made the structures, from the proposals of the learned potential PET-MAD. RPBE, BEEF-vdW and r²SCAN+rVV10 are single points on those, with all lengths scaled to each one's own lattice. The face is an ideal one, in a small cell with no other defect, and energies are electronic unless they say otherwise. The slab is Al42Ta12, 10.8 Å thick with its lowest 18 atoms held, in a cell of 0.70 nm² by 24.4 Å. Its k-mesh is 3×3 for structures and 4×4 shifted for energies, which are extrapolated from a Gaussian smearing of 0.2 eV, and have a dipole correction. The slab's runs have no spin, and each state was tested for a magnet from one start in rev-vdW-DF2. Against rev-vdW-DF2's, lengths are +0.9% in RPBE, +0.2% in BEEF-vdW, -0.5% in r²SCAN+rVV10. The guest is counted from solid α-Sn, and the atom that it replaces from solid Ta, which needn't be in equilibrium with this compound.", "search": "One Ta atom was replaced in each of 2 of its planes. At each site, PET-MAD relaxed 32 starts up to 1.5 Å off the site, and DFT the lowest one or two that stayed within 2.4 Å of it and left the other atoms on theirs. Any structure in which whole planes of the film had slid was set aside, even if lower, since these values are for the unfaulted film. The guest may be lower between the atoms, on top of the face, or where a neighbour has filled the site, none of which is sought here, and nor is any barrier.", "known_errors": ["Our check against measurements, mostly quoted ones, had only lone atoms in pure metals, with no halogen and only two on a lattice site. It added the interstitials' zero-point energies. For the deepest H's energy against the enthalpy of solution in the bulk, in 14 cases (H), rev-vdW-DF2 was off by a mean 0.11 eV (24% of their mean size), and by 21% in the changes between them, which met our mark. The first figure is 42% in RPBE, 52% in BEEF-vdW and 23% in r²SCAN+rVV10. For the face's state against the deepest, beside the enthalpy of segregation, in 15 cases (C, S, Si and H), rev-vdW-DF2 was off by a mean 0.29 eV (23% of their mean size), and by 56% in the changes between them, which missed our mark. The first figure is 25% in RPBE, 25% in BEEF-vdW and 30% in r²SCAN+rVV10. Those on a lattice site were off by 0.70 eV (50%) and 0.75 eV (79%), against measurements that we had marked beforehand as weak.", "In random samples, the differences between a case's states and tops moved by a mean 0.01 eV (1% of their mean size) and at most 0.10 eV, in 174 cases, with two more k-points each way in rev-vdW-DF2. Lone atoms' formation energies then moved by a mean 0.01 eV (1% of their mean size) and at most 0.14 eV, in 171 cases. The Bader charges' grid wasn't tested.", "Our DFT code, a second code with its own datasets, differed on the energies between states and tops by a mean 0.02 eV (1% of their mean size) and at most 0.14 eV, in 122 cases, and in r²SCAN+rVV10 by a mean 0.02 eV (1% of their mean size) and at most 0.15 eV, in 122 cases. It didn't repeat the formation energies.", "On lattice sites, a larger slab moved those differences in rev-vdW-DF2 by a mean 0.11 eV (13% of their mean size) and at most 0.53 eV, in 18 cases, and the formation energies by a mean 0.09 eV (5% of their mean size) and at most 0.59 eV, in 20 cases.", "Between the atoms, a larger slab moved those differences in rev-vdW-DF2 by a mean 0.08 eV (4% of their mean size) and at most 0.37 eV, in 9 cases, and the formation energies by a mean 0.05 eV (4% of their mean size) and at most 0.20 eV, in 9 cases.", "With three times the starts, on the same potential, 1 of 119 states and 1 of 15 tops were new or over 0.05 eV lower."], "sites": [{"site_under_the_outermost_atoms_Å": 1.3, "the_guest_lies": "beside or over the vacancy, rather than in it", "formation_energy_eV": {"rev-vdW-DF2": 1.55, "RPBE": 1.63, "BEEF-vdW": 1.72, "r²SCAN+rVV10": 2.0, "range": "0.45 eV, 26% of their mean size", "signs": "agree"}, "energy_over_that_at_4.0_Å_eV": {"rev-vdW-DF2": -1.1, "RPBE": -1.14, "BEEF-vdW": -1.2, "r²SCAN+rVV10": -1.22, "range": "0.12 eV, 10% of their mean size", "signs": "agree"}, "in_rev-vdW-DF2": {"move_off_the_site_Å": 2.23, "height_over_the_clean_face's_outermost_atoms_Å": 0.97, "nearest_neighbours_Å": {"Al": [2.86, 2.86, 2.86, 2.86, 3.28, 3.28]}, "bader_charge_e": -0.41, "largest_move_of_a_film_atom_Å": 0.24, "it_and_its_neighbours_Å": "Sn 0.00 0.00 0.97; Al 2.35 1.39 0.11; Al -2.35 1.39 0.11; Al -2.34 -1.39 0.11; Al 2.34 -1.39 0.11; Al 0.00 2.55 -1.08; Al 0.00 -2.56 -1.08"}}, {"site_under_the_outermost_atoms_Å": 4.0, "the_guest_lies": "beside or over the vacancy, rather than in it", "formation_energy_eV": {"rev-vdW-DF2": 2.66, "RPBE": 2.77, "BEEF-vdW": 2.92, "r²SCAN+rVV10": 3.22, "range": "0.56 eV, 19% of their mean size", "signs": "agree"}, "in_rev-vdW-DF2": {"move_off_the_site_Å": 0.88, "height_over_the_clean_face's_outermost_atoms_Å": -3.09, "nearest_neighbours_Å": {"Al": [2.76, 2.76, 2.76, 2.76, 2.82, 2.88, 2.88], "Ta": [3.23, 3.23]}, "bader_charge_e": -1.03, "largest_move_of_a_film_atom_Å": 0.78, "it_and_its_neighbours_Å": "Sn 0.00 0.00 -3.09; Al -2.27 1.45 -2.51; Al 2.27 -1.45 -2.51; Al -2.27 -1.45 -2.51; Al 2.27 1.45 -2.51; Al 0.00 0.00 -0.27; Al 0.00 2.75 -3.96; Al 0.00 -2.75 -3.96; Ta 0.00 2.64 -1.23; Ta 0.00 -2.64 -1.23"}}], "run_times": ["rev-vdW-DF2 single points on a crystal at several volumes in VASP, 3 runs (1 to 4 atoms): 398 to 444 s each on 16 vCPUs (AMD EPYC).", "RPBE single points on a crystal at several volumes in VASP, 3 runs (1 to 4 atoms): 25 to 73 s each on 16 vCPUs (AMD EPYC, Intel Xeon).", "BEEF-vdW single points on a crystal at several volumes in VASP, 3 runs (1 to 4 atoms): 386 to 571 s each on 16 vCPUs (AMD EPYC, Intel Xeon).", "r²SCAN+rVV10 single points on a crystal at several volumes in VASP, 3 runs (1 to 4 atoms): 97 to 303 s each on 16 vCPUs (AMD EPYC).", "a search with the learned potential PET-MAD, 3 runs (54 atoms): 36 to 71 s each on 16 vCPUs (AMD EPYC, Intel Xeon).", "rev-vdW-DF2 relaxation of a slab in VASP, with the learned potential PET-MAD choosing the steps, 4 runs (54 atoms): 358 to 1,085 s each on 16 vCPUs (AMD EPYC).", "rev-vdW-DF2 single point on a slab in VASP, with Bader's charges by critic2, 3 runs (54 atoms): 225 to 369 s each on 16 vCPUs (AMD EPYC, Intel Xeon).", "RPBE, BEEF-vdW and r²SCAN+rVV10 single points on a slab in VASP, 3 runs (54 atoms): 1,260 to 2,047 s each on 16 vCPUs (AMD EPYC).", "rev-vdW-DF2 test for spin in VASP, 3 runs (54 atoms): 876 to 1,324 s each on 16 vCPUs (AMD EPYC, Intel Xeon)."]}